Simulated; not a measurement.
{"formula": "BaSn5", "space_group": "P6/mmm", "property": "relaxed structure and ground state", "method": {"name": "rev-vdW-DF2", "program": "VASP 6.6.1", "in_general": "The crystal is relaxed with density functional theory in VASP, a plane-wave PAW code, using rev-vdW-DF2, a nonlocal van der Waals functional, with spin. DFT starts from a learned potential's guess (PET-MAD or PET-OMat) where that lies near the starting structure, and from the starting structure too where the guess goes far. A few collinear magnetic orders are tried wherever a moment survives, and the relaxation keeps the starting symmetry unless such an order lowers it. All this is at 0 K, for perfectly ordered crystals, without zero-point energy, spin–orbit coupling or a Hubbard U. VASP gives the energies, forces and stresses, and our own optimiser moves the atoms and the cell, with the stress corrected for the finite cutoff."}, "values": {"volume_Å3_per_atom": 30.09, "density_g_per_cm3": 6.72, "formation_energy_eV_per_atom": -0.359, "band_gap_eV": 0.0, "magnetic_order": "none"}, "structure": {"cell": {"a": 5.424, "c": 7.086}, "sites": [["Ba", "1a", 0, 0, 0], ["Sn", "1b", 0, 0, 0.5], ["Sn", "4h", "1/3", "2/3", 0.2881]], "relaxed_in": "rev-vdW-DF2", "starting_structure": "a calculated one from the Materials Project", "before_relaxation": {"space_group": "P6/mmm", "cell": {"a": 5.387, "c": 7.313}, "sites": [["Ba", "1a", 0, 0, 0], ["Sn", "1b", 0, 0, 0.5], ["Sn", "4h", "1/3", "2/3", 0.296]]}}, "notes_on_the_results": {"notes": ["Relaxed BaSn₅: space group P6/mmm, 6 atoms in the primitive cell, 30.09 Å³ per atom, 6.72 g/cm³", "Neighbours: Ba has 14 Sn (2 at 3.54 and 12 at 3.74 Å). Sn1 has 12 Sn at 3.47 Å and 2 Ba at 3.54 Å. Sn2 has 7 Sn (1 at 3.00, 3 at 3.13 and 3 at 3.47 Å) and 3 Ba at 3.74 Å.", "Formation energy: −0.359 eV per atom, from bcc Ba (space group Im-3m) and grey Sn (space group Fd-3m).", "Magnetism: no moments survive from a start with parallel spins.", "Band gap (rev-vdW-DF2): none, so it is a metal. The density of states at the Fermi level, averaged over about 0.1 eV, is 0.56 per eV per atom."]}, "run_times": {"this_calculation": ["VASP, rev-vdW-DF2 single point, 2 runs (6 atoms): 32 s (48 k-points, spin-polarised, light settings) and 57 s (384 k-points) on 16 vCPUs.", "The learned potential PET-OMat, finite-difference Hessian to precondition DFT's relaxation, 2 runs (6 atoms): 10 to 12 s each on 4 vCPUs (AMD EPYC).", "VASP, rev-vdW-DF2 relaxation, 2 runs (6 atoms, 4 steps): 2.9 min (144 k-points) and 3.5 min (384 k-points) on 16 vCPUs (AMD EPYC).", "VASP, rev-vdW-DF2 single point with band energies (6 atoms, 384 k-points, bands at 78 k-points): 2.4 min on 16 vCPUs (AMD EPYC).", "Together these used 2.7 vCPU-hours."]}}